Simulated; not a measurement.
{"material": "amorphous Hf₆₁La₂₃Si₁₆ oxide", "family": "amorphous high-κ oxides", "design": {"base": "Hf", "second": "Si", "second_percent": 16, "third": "La", "third_percent": 23, "fourth": null, "fourth_percent": 0, "nitrogen": 0}, "nominal_atomic_percent": {"Hf": 21.14, "La": 7.97, "O": 65.34, "Si": 5.55}, "method": "One cell of this glass, which learned potentials quenched from the melt and DFT then relaxed. One cell's values scatter about the glass's. Springs kept the hot anions from pairing. So fast a quench leaves more disorder than a real glass has, and the composition may really crystallise or unmix. VASP then calculated the cells in r²SCAN+rVV10 at one k-point, without spin. A cell counts as relaxed if no force is over 0.15 eV/Å. A learned potential proposes how the ions follow a strain or a field, and directions in which it slides are pinned. That can leave one cell's modulus a fifth too high. The moduli are Voigt's averages, an upper bound. Neighbours are counted within 1.32 times the cation's usual distance to its three nearest anions, and their means are over the cations. The mean bond length averages each kind of bond's median. The formation energy is from the elements' crystals and molecules, whose runs had their own cutoff and k-meshes, with no correction. The electrons' responses are plain r²SCAN's. The spectrum is of independent electrons on a finer mesh, with the empty bands raised by HSE06's shift. Tauc's line is fitted where α is 30,000 to 200,000 per cm, and no gap is given where it ends well below the cells' lowest transitions. The index is at 633 nm, from ε∞ in a finite field, with that spectrum's dispersion.", "check_against_measurements": {"summary": "Against measurements on dense films and bulk glasses of oxides and oxynitrides, this method's mean error, and its root-mean-square error in a change, were: density 1% low and 5% (45 cases); Young's modulus 18% low and 21% (29 cases); index 1% high and 3% (34 cases); dielectric constant κ 3% low and 37% (76 cases); Tauc gap 13% low and 23% (31 cases, and 1 with no value). Over amorphous materials of all sorts, they were 1% high and 2% for 50 bond lengths, and 1% high and 13% for 53 coordination numbers. No formation energy or thermal conductivity was compared.", "properties": {"density": {"bar": "met", "least_change_taken_as_resolved": "12%"}, "Young's modulus": {"bar": "missed, with an error in a change of 21% (23% among films), against a bar of 11% and 64% for predicting no change", "least_change_taken_as_resolved": "26%"}, "refractive index": {"bar": "missed, with an error in a change of 4.1% among films, against a bar of 3.5% and 19% for predicting no change", "least_change_taken_as_resolved": "7%"}, "dielectric constant κ": {"bar": "missed, with an error in a change of 37% (45% among films), against a bar of 15% and 90% for predicting no change", "least_change_taken_as_resolved": "57%"}, "Tauc gap": {"bar": "missed, with an error in a change of 23%, against a bar of 9% and 39% for predicting no change", "least_change_taken_as_resolved": "26%"}, "mean bond length": {"bar": "missed, with an error in a change of 2.7% among films, against a bar of 2% and 22% for predicting no change", "least_change_taken_as_resolved": "4%"}, "mean coordination number": {"bar": "missed, with an error in a change of 13% (15% among films), against a bar of 10% and 69% for predicting no change", "least_change_taken_as_resolved": "17%"}}}, "atoms_in_the_cell": {"Hf": 21, "La": 8, "O": 66, "Si": 6}, "density_g_per_cm3": 7.532, "youngs_modulus_gpa": 117.458, "mean_coordination": 6.057, "mean_bond_length_angstrom": 2.153, "formation_energy_ev_per_atom": -3.619, "bulk_modulus_gpa": 95.768, "shear_modulus_gpa": 45.33, "failures": [], "structure_from_the_learned_potential": {"cubic_cell_side_angstrom": 11.045, "positions_angstrom": {"Hf": [[2.055, 5.655, 1.303], [10.785, 10.403, 6.164], [8.777, 9.547, 10.755], [4.883, 2.61, 5.772], [6.945, 6.886, 2.34], [7.962, 9.468, 4.973], [2.003, 1.742, 8.115], [7.324, 0.6, 7.77], [0.896, 9.123, 10.838], [7.723, 3.844, 7.392], [2.123, 2.245, 2.953], [6.205, 5.955, 5.259], [8.134, 1.975, 4.592], [9.978, 5.991, 0.644], [0.953, 2.919, 10.765], [10.065, 10.972, 2.656], [6.077, 8.723, 8.546], [10.361, 7.453, 3.656], [10.107, 0.97, 8.97], [1.998, 9.79, 2.66], [5.297, 0.418, 3.043]], "La": [[4.158, 0.457, 10.639], [7.957, 2.131, 0.443], [4.578, 3.811, 9.044], [2.854, 5.427, 5.024], [9.369, 7.109, 7.736], [4.555, 9.335, 5.372], [3.382, 7.032, 9.601], [4.863, 3.952, 1.766]], "O": [[6.948, 3.38, 5.491], [3.448, 2.65, 7.135], [10.186, 7.961, 11.027], [5.977, 6.658, 9.311], [4.969, 8.876, 10.424], [0.408, 6.318, 8.297], [7.366, 0.496, 5.742], [3.807, 9.949, 3.327], [2.968, 2.446, 9.898], [9.257, 9.195, 3.295], [4.688, 0.792, 4.974], [0.352, 1.04, 7.203], [4.811, 4.655, 6.029], [9.856, 8.582, 5.758], [9.625, 0.182, 4.717], [3.281, 5.583, 2.822], [10.472, 10.154, 9.825], [9.558, 4.097, 1.56], [6.223, 5.291, 3.332], [0.291, 1.982, 1.511], [3.712, 5.235, 11.0], [1.186, 0.41, 3.46], [7.96, 8.682, 9.113], [7.298, 8.472, 0.757], [6.686, 5.5, 0.647], [5.627, 2.491, 11.042], [0.883, 4.505, 6.309], [6.728, 8.954, 6.615], [9.57, 3.264, 5.215], [1.089, 8.419, 3.805], [7.359, 5.858, 6.892], [9.947, 2.504, 10.308], [0.524, 3.528, 3.485], [2.795, 5.346, 7.962], [2.291, 3.509, 1.345], [5.674, 10.542, 1.189], [10.214, 5.934, 4.996], [2.496, 10.112, 0.671], [8.735, 11.011, 1.184], [9.282, 10.608, 7.42], [5.206, 7.875, 1.91], [0.969, 3.559, 8.68], [3.983, 8.685, 7.708], [3.794, 1.439, 2.062], [0.171, 9.806, 1.576], [1.974, 7.449, 0.332], [8.938, 6.711, 2.237], [8.699, 2.142, 7.834], [5.83, 10.686, 8.697], [6.458, 9.982, 3.83], [8.196, 0.393, 9.737], [3.082, 0.031, 8.322], [9.585, 4.716, 7.272], [1.813, 8.863, 9.041], [4.581, 7.081, 5.202], [7.352, 7.495, 4.329], [8.652, 6.039, 10.05], [1.731, 9.694, 6.503], [0.347, 6.337, 2.227], [6.072, 2.3, 7.611], [9.307, 1.957, 2.878], [6.662, 1.94, 3.112], [3.403, 3.141, 4.247], [0.953, 1.101, 9.78], [0.559, 4.945, 10.999], [6.985, 4.271, 9.279]], "Si": [[1.203, 4.983, 7.916], [7.063, 5.706, 10.113], [10.442, 3.07, 2.425], [5.717, 8.948, 0.834], [2.605, 9.604, 7.859], [10.331, 4.539, 5.819]]}}, "structure_relaxed_by_dft": {"cubic_cell_side_angstrom": 11.028, "positions_angstrom": {"Hf": [[2.044, 5.631, 1.298], [10.796, 10.4, 6.094], [8.761, 9.534, 10.735], [4.899, 2.598, 5.764], [6.934, 6.878, 2.371], [7.968, 9.499, 4.979], [2.003, 1.738, 8.094], [7.308, 0.569, 7.74], [0.894, 9.113, 10.805], [7.724, 3.833, 7.422], [2.11, 2.238, 2.971], [6.239, 5.886, 5.268], [8.114, 2.012, 4.574], [9.97, 5.998, 0.645], [0.946, 2.906, 10.745], [10.036, 10.975, 2.629], [6.053, 8.705, 8.538], [10.323, 7.451, 3.652], [10.094, 0.948, 8.929], [1.984, 9.783, 2.647], [5.277, 0.423, 3.051]], "La": [[4.152, 0.451, 10.623], [7.928, 2.142, 0.405], [4.575, 3.798, 9.036], [2.877, 5.422, 5.036], [9.353, 7.111, 7.715], [4.57, 9.283, 5.336], [3.382, 7.029, 9.612], [4.849, 3.924, 1.791]], "O": [[6.964, 3.443, 5.494], [3.455, 2.628, 7.112], [10.169, 7.964, 11.023], [5.947, 6.638, 9.318], [4.969, 8.861, 10.423], [0.397, 6.309, 8.298], [7.336, 0.542, 5.71], [3.795, 9.943, 3.319], [2.951, 2.435, 9.874], [9.244, 9.192, 3.269], [4.664, 0.772, 4.983], [0.362, 1.017, 7.17], [4.814, 4.635, 6.065], [9.856, 8.574, 5.712], [9.576, 0.192, 4.687], [3.263, 5.567, 2.827], [10.449, 10.117, 9.772], [9.532, 4.097, 1.537], [6.228, 5.256, 3.334], [0.276, 1.961, 1.517], [3.686, 5.213, 10.983], [1.168, 0.411, 3.49], [7.937, 8.663, 9.103], [7.293, 8.459, 0.776], [6.669, 5.484, 0.673], [5.605, 2.472, 11.005], [0.895, 4.506, 6.298], [6.738, 9.029, 6.625], [9.592, 3.243, 5.191], [1.083, 8.407, 3.782], [7.36, 5.862, 6.937], [9.935, 2.48, 10.274], [0.523, 3.539, 3.47], [2.79, 5.337, 7.971], [2.276, 3.487, 1.353], [5.671, 10.533, 1.205], [10.189, 5.928, 4.994], [2.5, 10.091, 0.662], [8.705, 11.011, 1.166], [9.266, 10.574, 7.347], [5.194, 7.868, 1.939], [0.952, 3.541, 8.661], [3.994, 8.663, 7.689], [3.765, 1.429, 2.063], [0.174, 9.826, 1.552], [1.954, 7.438, 0.338], [8.922, 6.701, 2.236], [8.688, 2.118, 7.809], [5.817, 10.67, 8.712], [6.46, 9.975, 3.821], [8.185, 0.376, 9.701], [3.082, 0.029, 8.286], [9.577, 4.691, 7.263], [1.818, 8.849, 9.016], [4.618, 7.037, 5.203], [7.348, 7.478, 4.355], [8.631, 6.057, 10.041], [1.748, 9.657, 6.459], [0.341, 6.335, 2.219], [6.08, 2.297, 7.589], [9.265, 1.973, 2.858], [6.592, 1.993, 3.126], [3.422, 3.14, 4.237], [0.948, 1.084, 9.752], [0.555, 4.928, 10.979], [6.991, 4.251, 9.304]], "Si": [[1.195, 4.972, 7.915], [7.048, 5.702, 10.122], [10.413, 3.074, 2.414], [5.713, 8.935, 0.854], [2.611, 9.58, 7.828], [10.324, 4.531, 5.806]]}}, "run_times": ["melt and quench on the learned potential PET-MAD-S 1.6 (with VASP's single points, to correct its pressure), 6 runs (98 to 101 atoms): 7,805 to 11,531 s each on 4 vCPUs (AMD EPYC).", "r²SCAN+rVV10 relaxation in VASP, 6 runs (98 to 101 atoms): 400 to 1,112 s each on 16 vCPUs (AMD EPYC, Intel Xeon).", "r²SCAN response to a field in VASP, 4 runs (98 to 101 atoms): 1,724 to 3,874 s each on 16 vCPUs (AMD EPYC, Intel Xeon).", "r²SCAN+rVV10 force constants in VASP, 4 runs (98 to 101 atoms): 1,239 to 2,567 s each on 16 vCPUs (AMD EPYC, Intel Xeon).", "r²SCAN+rVV10 elastic constants in VASP, 6 runs (98 to 101 atoms): 1,109 to 2,862 s each on 16 vCPUs (AMD EPYC, Intel Xeon).", "HSE06 levels in VASP, 4 runs (98 to 101 atoms): 361 to 648 s each on 16 vCPUs (AMD EPYC).", "r²SCAN optical spectrum in VASP, 4 runs (98 to 101 atoms): 845 to 1,462 s each on 16 vCPUs (AMD EPYC, Intel Xeon)."]}